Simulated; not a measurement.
{"formula": "TaAl3", "space_group": "I4/mmm", "property": "relaxed structure and formation energy", "method": {"name": "r²SCAN", "program": "dft", "known_error": "On alloys and other crystals with few anions or none in our tests, it missed measured formation enthalpies by 0.05 eV per atom and volumes by 1.5% on average."}, "notes": ["A learned potential took the relaxation's first steps, and DFT finished it. No distortion of lower symmetry was looked for, except any that an order of spins or orbitals brings, so the crystal may be unstable against one.", "The values with spin–orbit coupling rest on a further run, with no atom moved. All the others leave it out.", "The hull is built from a list of measured and predicted phases of these elements, in the same method. Most of those were relaxed by a learned potential and then loosely by DFT, which in a few left the potential's cell as it was.", "In our tests the cohesive energies of 22 transition metals missed by 0.4 eV per atom on average, and a compound carries its elements' errors in proportion.", "The states at the Fermi level are averaged over about 0.1 eV.", "A label such as Al1 counts that element's sites, in the structure's order.", "The formation energy is relative to bcc Ta and fcc Al.", "Our list of phases has no other structure of this formula, so none was compared."], "values": {"formation_energy_eV_per_atom": -0.369, "energy_above_hull_meV_per_atom": 0, "cohesive_energy_eV_per_atom": 5.05, "band_gap_eV": 0.0, "states_at_fermi_level_per_eV_per_atom": 0.16, "unenhanced_sommerfeld_coefficient_mJ_per_K2_per_mol_of_atoms": 0.37, "density_g_per_cm3": 6.95, "volume_Å3_per_atom": 15.64, "magnetic_order": "none", "formation_energy_with_spin_orbit_eV_per_atom": -0.365, "band_gap_with_spin_orbit_eV": 0.0, "states_at_fermi_level_with_spin_orbit_per_eV_per_atom": 0.13, "dimensions_of_bonding": 3, "is_polar": false, "nearest_neighbours_Å": {"Al–Al": 2.71, "Ta–Al": 2.71}, "neighbours": {"Ta": "12 Al (4 at 2.71 and 8 at 2.86 Å) [cuboctahedron]", "Al1": "4 Ta at 2.71 Å and 8 Al at 2.86 Å [cuboctahedron]", "Al2": "8 Al (4 at 2.71 and 4 at 2.86 Å) and 4 Ta at 2.86 Å [cuboctahedron]"}, "shortest_distances_of_other_pairs_Å": {"Ta–Ta": 3.84}, "lowest_mixture_of_other_formulas": [{"formula": "TaAl2", "space_group": "Pnma", "share_of_atoms": 0.5, "formation_energy_eV_per_atom": -0.315, "structure_is_from": "Alexandria"}, {"formula": "TaAl5", "space_group": "P6_322", "share_of_atoms": 0.5, "formation_energy_eV_per_atom": -0.185, "structure_is_from": "Alexandria"}], "energy_above_that_mixture_meV_per_atom": -119}, "measured": ["Measured at an unlisted temperature: a = 3.841 Å and c = 8.540 Å (Condron et al., Inorganic Chemistry, 2003; COD 4312726). The relaxed volume is 0.7% smaller.", "Measured: band gap 0 eV (metallic, no gap).", "Measured: cohesive energy 4.79 eV per atom (DO22, derived from heat of formation).", "Measured: density 7.02 g/cm³ (given as specific gravity).", "Measured: density 7.02 g/cm³ (298 K).", "Measured: formation enthalpy -0.283 eV/atom (298 K).", "Measured: formation enthalpy -26.1 kcal/mol (298 K).", "Measured: volume 15.75 Å³/atom (293 K, diffraction)."], "structure": {"cell": {"a": 3.836, "c": 8.504}, "sites": [["Ta", "2a", 0, 0, 0], ["Al", "2b", 0, 0, 0.5], ["Al", "4d", 0, 0.5, 0.25]], "relaxed_in": "r²SCAN", "before_relaxation": {"source": "a measured one from the Crystallography Open Database", "space_group": "I4/mmm", "cell": {"a": 3.841, "c": 8.54}, "sites": [["Ta", "2a", 0, 0, 0], ["Al", "2b", 0, 0, 0.5], ["Al", "4d", 0, 0.5, 0.25]]}}, "notes_on_the_results": {"notes": ["The relaxed crystal is itself among the listed phases, one from the Materials Project, and the Materials Project or the COD lists a sample in its space group.", "No moments survive from a start with parallel spins.", "It has no gap, as the valence and conduction bands overlap, by at least 0.44 eV.", "With spin–orbit coupling it has no gap, as the valence and conduction bands overlap by at least 0.39 eV. Without it there is none, as they overlap by at least 0.44 eV. The two overlaps come from different k-points, so a change in them needn't all be the coupling's."]}, "run_times": {"relaxation_and_ground_state": ["r²SCAN single point, 3 runs (4 atoms): from 2 s (512 k-points, light settings) to 5 s (512 k-points, spin-polarised, light settings) on 4 vCPUs, summing to 12 s.", "r²SCAN relaxation (4 atoms, 600 k-points, 4 steps): 7 s on 4 vCPUs (AMD EPYC).", "r²SCAN relaxation (4 atoms, 3,456 k-points, 4 steps): 7 s on 16 vCPUs (AMD EPYC).", "r²SCAN single point with band energies, 3 runs (4 atoms, 800 k-points): from 2 s (bands at 32 k-points) to 5 s (bands at 278 k-points) on 4 vCPUs (AMD EPYC), summing to 10 s.", "r²SCAN single point with band energies (4 atoms, 800 k-points, bands at 969 k-points): 3 s on 16 vCPUs (AMD EPYC).", "r²SCAN single point with density of states (4 atoms, 3,087 k-points): 7 s on 4 vCPUs (AMD EPYC).", "r²SCAN+SOC single point with density of states (4 atoms, 3,087 k-points): 10 s on 16 vCPUs (AMD EPYC).", "r²SCAN+SOC single point with band energies (4 atoms, 3,087 k-points, bands at 11 k-points): 7 s on 16 vCPUs (AMD EPYC).", "Together these used 9.6 vCPU-minutes."]}}